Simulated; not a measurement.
{"formula": "LaAcMgO4", "space_group": "Cmcm", "property": "refractive index and optical absorption", "method": {"name": "r²SCAN by independent particles, moved to HSE06's gap, without excitons, local fields, phonons or spin–orbit coupling", "program": "dft", "known_error": "In our tests on 54 crystals with direct gaps over 1.2 eV, it missed the refractive index measured below the gap by 3% on average, while Abbe numbers were about a quarter too high, and absorption near the edge was often only half the measured."}, "notes": ["r²SCAN misplaces the f levels of La, so the transitions from or to them are unreliable.", "The onsets share the error of HSE06's gap. In our tests on 150 semiconductors to which it gave 1 to 4 eV, HSE06 missed the measured gap by 0.3 eV on average, and was up to about 1 eV too narrow in ionic ones.", "Coordinates of k are in the reciprocal axes of the conventional cell.", "The remaining notes are on the crystal's structure and ground state.", "The gap in r²SCAN is typically 20 to 30% too narrow, by our tests."], "caution": "Some of these results are doubtful; see the notes after them.", "structure": {"cell": {"a": 5.544, "b": 12.856, "c": 5.555}, "sites": [["La", "4c", 0, 0.1144, 0.25], ["Mg", "4c", 0, 0.7475, 0.25], ["Ac", "4c", 0, 0.3879, 0.25], ["O", "4c", 0, 0.5787, 0.25], ["O", "4c", 0, 0.9304, 0.25], ["O", "8d", 0.25, 0.25, 0]], "relaxed_in": "r²SCAN", "starting_structure": "a calculated one from the Alexandria database"}, "values": {"refractive_index_at_long_wavelengths": 2.03, "electronic_permittivity": 4.11, "refractive_index_at_589_nm": 2.06, "refractive_index_at_589_nm_by_polarisation": {"along a": 2.04, "along b": 2.11, "along c": 2.04}, "birefringence_at_long_wavelengths": 0.07, "birefringence_at_589_nm": 0.072, "abbe_number": 39, "onset_of_direct_absorption_at_1_per_μm_eV": 5.46, "onset_above_band_gap_eV": 1.68, "onset_of_direct_absorption_at_10_per_μm_eV": 5.91, "direct_absorption_at_589_nm_per_μm": 0, "efficiency_of_an_ideal_solar_cell_0.5_μm_thick_by_direct_absorption_percent": 0.0}, "ground_state": {"method": "r²SCAN", "program": "dft", "energy_above_hull_meV_per_atom": 32, "magnetic_order": "none"}, "notes_on_the_results": {"notes": ["Every transition is moved up by 0.94 eV, which makes the least direct gap 3.95 eV, as in HSE06. The band gap in HSE06 is 3.78 eV, and without phonons nothing is absorbed between the two.", "The transition across r²SCAN's least direct gap, at the zone-boundary point k = (0, 1, 0), is weak: its Kane energy 2|p|²/m is 0.05 eV, as a mean over polarisations (0.08 along a, 0.00 along b and 0.08 along c). That is summed over the 2 transitions within about 0.03 eV of the lowest. The first transition at that point whose mean Kane energy is 1 eV or more lies 2.00 eV higher.", "Direct absorption that is under 1 per μm, but can still matter in a thick piece, begins at the least direct gap of 3.95 eV.", "Some polarisation reaches 1 per μm at 5.38 eV, and at 5.49 eV all of them do, a spread of 0.11 eV. By axis, it is first reached at 5.44 eV along a, 5.49 eV along b and 5.38 eV along c.", "Up to 11 eV, the mean ε₂, smoothed by 0.1 eV, has peaks of 5.5 at 7.7 eV and 6.5 at 8.8 eV.", "Spin–orbit coupling, which is left out, narrows the least direct gap by 0.14 eV, and may move the onsets by as much."]}, "run_times": {"this_property": ["HSE06 single point with band energies (14 atoms, 48 k-points, bands at 1 k-point): 24 s on 16 vCPUs (Intel Xeon).", "r²SCAN single point with independent-particle optics, 2 runs (14 atoms, 96 k-points): 28 s (1 k-point for the optics, 71 empty bands) and 6.2 min (91 empty bands, k·p interpolation between the k-points) on 4 vCPUs (Intel Xeon).", "Together these used 33 vCPU-minutes."]}}